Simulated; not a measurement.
{"formula": "Zn2P2O7", "space_group": "C2/m", "property": "point defect", "of": {"defect": "Li on Zn's site"}, "method": {"name": "DD-RSH-CAM supercell at one k-point, with the atoms held where r²SCAN left them after a search in PBEsol, and corrected for its size", "program": "VASP 6.6.1, with our DFT code for the band gap and the permittivities, and pydefect 0.10.1 for the correction", "known_error": "Four deep acceptors' levels were 0.4 to 1.2 eV deeper than measured."}, "notes": ["Charges from +1 to −1 were calculated, in a supercell of 88 atoms whose images lie 9.7 Å apart. There, at one k-point, VASP relaxed six defect structures with PBEsol, and then, with r²SCAN, the best at each charge that the defect held. A relaxation stops, often at its first step in the second functional, once it is predicted to gain under 4 meV more in the first or 8 meV in the second, and that gain is counted. One that runs out of steps may have up to 50 meV left. The size correction (after Kumagai and Oba) uses a static permittivity of 8 to 27 by axis.", "Only the nearest neighbours are listed, so longer bonds may be left out.", "In our tests on nine oxides of Zn, Cd or main-group metals, DD-RSH-CAM's gap was always wider than the measured one, by 0.7 eV on average. So this gap may be too wide, and levels may lie nearer one edge or both than is given.", "The remaining notes are on the crystal's structure and ground state.", "A real form can lie above another if it is made at high pressure or temperature. DFT can also misrank two forms, as r²SCAN puts rutile above anatase, and hcp Co above bcc.", "The gap in r²SCAN is typically 20 to 30% too narrow, by our tests."], "structure": {"cell": {"a": 6.563, "b": 8.263, "c": 4.513, "beta": 104.86}, "sites": [["Zn", "4g", 0, 0.3094, 0], ["P", "4i", 0.2157, 0, 0.4071], ["O", "2c", 0, 0, 0.5], ["O", "4i", 0.382, 0, 0.7136], ["O", "8j", 0.2224, 0.153, 0.222]], "relaxed_in": "r²SCAN", "starting_structure": "a calculated one from the Materials Project"}, "values": {"host_band_gap_eV": 8.25, "stable_charges": [0, -1], "further_charges_may_be_stable": true, "transition_levels": [{"charges": "0/-1", "above_valence_band_eV": 2.17, "below_conduction_band_eV": 6.08}]}, "ground_state": {"method": "r²SCAN", "program": "our DFT code", "energy_above_hull_meV_per_atom": 10, "magnetic_order": "none"}, "notes_on_the_results": {"notes": ["VASP then ran DD-RSH-CAM on two of the defect's structures and on the perfect cell, with the atoms held. Those are the states that were stable in r²SCAN or might become so, and the hybrid hasn't tested any other charge. The valence-band top is the perfect cell's highest level, moved by r²SCAN's step from its k-point to the true top, and the gap of 8.2 eV is DD-RSH-CAM's by our DFT code. DD-RSH-CAM's share of exact exchange falls from 100% at short range to 33% at long range, which is the inverse of the crystal's electronic permittivity, and is half way between at 0.3 Å.", "As the Fermi level rises through the gap, the defect's charge goes from 0 to −1. (0/−1) lies 2.17 eV above the valence-band top and 6.08 eV below the conduction-band bottom. No positive state was found to be stable in the gap (but no starting structure put a second hole into the first one's distortion).", "Counting from the valence-band top, the study from r²SCAN's energies, in HSE06's gap of 5.9 eV, has (0/−1) at 1.25 eV. That puts (0/−1) 4.69 eV below HSE06's conduction-band bottom.", "At a charge of −1, it has 6 O at 2.05 to 2.44 Å, where Zn had 6 O at 2.01 to 2.31 Å. At a charge of 0, with one unpaired electron and 77% of the atoms' spin on one O, it has 5 O at 1.95 to 2.14 Å, where Zn had 6 O at 2.01 to 2.31 Å, and lies 0.3 Å off the site.", "At a charge of 0, DD-RSH-CAM leaves a force of 1.9 eV/Å, net of any in the perfect cell, on an atom, so that state might gain up to some tenths of an eV by relaxing. The study in r²SCAN traps a hole 1.25 eV from the valence-band top, at a charge of 0. Methods can differ by half an eV or more on such a carrier, even on one structure.", "The remaining notes are on the crystal's structure and ground state.", "The crystal lies 10 meV per atom above another structure of this formula, one from the Materials Project in space group Pbcm."]}, "run_times": {"this_property": ["Our DFT code, r²SCAN DFPT permittivity and Born charges with their ground state (11 atoms, 80 k-points): 1.9 min on 4 vCPUs (Intel Xeon 6975P-C).", "Our DFT code, RPA@r²SCAN dielectric matrix at one q-point with its ground state (11 atoms, 5 k-points, 1,062 empty bands, 150 eV screening cutoff): 12 s on 16 vCPUs (AMD EPYC).", "Our DFT code, DD-RSH-CAM single point (11 atoms, 48 k-points): 15 s on 16 vCPUs (AMD EPYC).", "Our DFT code, DD-RSH-CAM's screened stand-in single point with band energies (11 atoms, 48 k-points, bands at 1 k-point): 22 s on 16 vCPUs (AMD EPYC).", "Our DFT code, r²SCAN single point (11 atoms, 80 k-points): 6 s on 4 vCPUs (Intel Xeon).", "Our DFT code, HSE06 single point with band energies (11 atoms, 48 k-points, bands at 1 k-point): 12 s on 16 vCPUs (Intel Xeon).", "Our DFT code, r²SCAN single point with band energies (11 atoms, 192 k-points, bands at 4 k-points): 8 s on 4 vCPUs (Intel Xeon).", "Our DFT code, r²SCAN DFPT Γ-point phonons, permittivity and Born charges with their ground state (11 atoms, 80 k-points): 1.7 min on 16 vCPUs (Intel Xeon).", "pydefect, finite-size charge corrections, 14 runs: 2 to 5 s each on 4 vCPUs (Intel Xeon), summing to 37 s.", "Its runs, timed or not, include those on the perfect crystal, and the semilocal search for the defect's structures."]}}